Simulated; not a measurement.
{"formula": "Ni3Cu", "space_group": "R-3m", "property": "plasma frequency and Fermi velocity", "method": {"name": "r²SCAN", "program": "The DFT code and BoltzTraP2 26.3.1", "known_error": "In our tests on 28 metals, its plasma frequencies missed the measured ones by 13% in the median and were mostly too high, most of all in the magnets Fe and FeSn, at 1.7 and 2.6 times the measured."}, "notes": ["BoltzTraP2 interpolated the bands from 1456 irreducible k-points. The sums over the Fermi surface are at 300 K, without spin–orbit coupling. The plasma frequency is Drude's, unscreened. All electrons are taken to have one mean free path λ, which isn't calculated. Correlations that make electrons heavier are left out.", "These are the figures of the magnetic order that is given, and can change much with that order.", "The remaining notes are on the crystal's structure and ground state.", "r²SCAN can give a metal moments that are too large, or that the real one lacks, and can choose the wrong order."], "caution": "The crystal's structure or ground state is in some doubt; see the notes after the results.", "structure": {"cell": {"a": 2.472, "c": 24.301}, "sites": [["Ni", "3a", 0, 0, 0], ["Ni", "6c", 0, 0, 0.2516], ["Cu", "3b", 0, 0, 0.5]], "relaxed_in": "r²SCAN", "starting_structure": "a calculated one from the Alexandria database"}, "values": {"plasma_frequency_eV": 6.77, "rms_fermi_velocity_1e5_m_per_s": 4.32, "resistivity_times_mean_free_path_1e-16_ohm_m2": 6.11, "lowest_plasma_frequency_eV": 6.26, "highest_plasma_frequency_eV": 7.01, "resistivity_times_mean_free_path_along_best_axis_1e-16_ohm_m2": 5.6, "resistivity_times_mean_free_path_along_worst_axis_1e-16_ohm_m2": 7.46, "spin_polarisation_of_current_percent": 41}, "ground_state": {"method": "r²SCAN", "program": "dft", "energy_above_hull_meV_per_atom": 26, "magnetic_order": "ferromagnetic", "kind_of_order_is_decided_in_this_method": false}, "notes_on_the_results": {"notes": ["The plasma frequency is 7.01 eV in the ab plane and 6.26 along c, with a root mean square of 6.77.", "The resistivity times λ is 5.60 × 10⁻¹⁶ Ω m² in the ab plane and 7.46 along c, with a harmonic mean of 6.11.", "The mean plasma frequency is 5.69 eV for the majority spin and 3.68 eV for the minority spin, which add in squares. In these sums the two spins have 0.15 and 0.86 states per eV and atom, with root-mean-square velocities of 9.36 and 2.54 × 10⁵ m/s. With one relaxation time, the current's spin polarisation is 41%, in favour of the majority spin.", "The remaining notes are on the crystal's structure and ground state.", "The magnetic order is undecided, since the lowest states are too close to rank with confidence."]}, "run_times": {"this_property": ["r²SCAN single point with band energies, 6 runs (4 atoms, 5,400 k-points, spin-polarised): from 11 s (bands at 515 k-points) to 15 s (bands at 728 k-points) on 16 vCPUs (AMD EPYC), summing to 81 s.", "BoltzTraP2, band interpolation and Boltzmann transport, 3 runs (4 atoms, 13 bands): from 30 s (515 irreducible k-points) to 52 s (1,456 irreducible k-points) on 4 vCPUs (AMD EPYC), summing to 1.9 min.", "Together these used 29 vCPU-minutes."]}}